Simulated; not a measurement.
{"formula": "KCeTe4", "space_group": "P4/nbm", "property": "magnetic ground state among collinear orders", "method": {"name": "r²SCAN+rVV10", "program": "dft", "known_error": "On compounds of Ce, Yb and the actinides in our tests, it told rightly whether a magnet has a net moment or is an antiferromagnet in 29 of 41, and gave moments to 30 of 43 that have no magnetic order. Its competing phases and elements may have used any of our builds. Put on one zero, their energies agreed within 0.13 meV per atom in nine of ten, but about one magnetic run in fifty ended in another state."}, "notes": ["The moments are spins alone, and a site's is that within a sphere whose radius is about 0.4 of its atom's shortest bond.", "r²SCAN leaves the 4f electron of trivalent Ce at the Fermi level, which can make an insulator a metal. A partly filled 4f shell has several states in r²SCAN, and a calculation can end in one that is up to 0.1 eV per atom above the lowest.", "The ground state leaves out spin–orbit coupling, which may narrow or close its gap.", "Beside the open 4f shell of trivalent Ce, Eu or Yb, the gap in r²SCAN+rVV10 usually opens at the 4f levels, and was 4 to 8 times too narrow in our tests on five oxides.", "The moment on Ce is the spin alone, without the orbital moment, which opposes the spin and is usually larger."], "caution": "Some of these results are doubtful; see the notes after them.", "structure": {"origin_choice": 2, "cell": {"a": 6.948, "c": 8.696}, "sites": [["K", "2a", 0.25, 0.25, 0], ["Ce", "2b", 0.25, 0.25, 0.5], ["Te", "8m", 0.1079, 0.8921, 0.2801]], "relaxed_in": "r²SCAN+rVV10", "starting_structure": "a calculated one from the Open Quantum Materials Database"}, "values": {"magnetic_order": "ferromagnetic", "kind_of_order_is_decided_in_this_method": false, "net_moment_μB_per_formula_unit": 1.0, "magnetisation_T": 0.056, "site_moments_μB": {"Ce": 0.98}, "list_of_orders": [{"order": "spins opposed in half of the Ce–Ce pairs at 4.91 Å, all at 6.95 Å and all at 8.70 Å", "energy_meV_per_magnetic_atom": -1.5}, {"order": "spins opposed in half of the Ce–Ce pairs at 4.91 Å, half at 6.95 Å and all at 8.70 Å", "energy_meV_per_magnetic_atom": -0.6}, {"order": "spins opposed in half of the Ce–Ce pairs at 4.91 Å, half at 6.95 Å and none at 8.70 Å", "energy_meV_per_magnetic_atom": -0.6}, {"order": "spins opposed in all of the Ce–Ce pairs at 4.91 Å, none at 6.95 Å and none at 8.70 Å", "energy_meV_per_magnetic_atom": -0.5}, {"order": "parallel spins", "energy_meV_per_magnetic_atom": 0}]}, "ground_state": {"method": "r²SCAN+rVV10", "program": "dft", "energy_above_hull_meV_per_atom": 8}, "notes_on_the_results": {"notes": ["By their coarse meshes of k-points, the list's energies can be several meV off.", "The magnetic order is undecided, since the lowest states are too close to rank with confidence. One of them has opposed spins and no net moment, and the values are for another.", "This is the lowest state found from nine collinear starts. The list's distances and energies, per Ce, are from rougher runs with fewer k-points, on the structure relaxed from parallel spins. With the two compared states relaxed and with the full k-points, the lowest of them no longer lies lower. In the rougher runs, an opposed order at −0.6 meV per Ce has a gap in r²SCAN+rVV10 that is 0.07 eV wider than parallel spins'. The list leaves out further states, from −0.2 up.", "Its bands and formation energy have no values with spin–orbit coupling, since the further runs for that didn't find the crystal's magnetic state again.", "The sizes of their spin moments in μB with the coupling, and in brackets without it, are: Ce 0.97 (1.03), net 0.99 (1.00) per formula unit."]}}